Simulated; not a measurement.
{"formula": "La2RuPt3Ge4", "space_group": "P-4m2", "property": "optical response and colour of a metal", "method": {"name": "r²SCAN", "program": "dft", "known_error": "In our tests on 21 metals, its reflectance near 633 nm missed the measured one by 4 percentage points in the median, but by 19 to 28 in copper, TiN and AuAl₂, and in an earlier test by 38 in VN."}, "notes": ["The spectrum is that of independent particles, without local fields or spin–orbit coupling. The free electrons' damping isn't calculated, but taken as 0.1 eV. The transitions between bands are smeared by 0.1 eV, and their lifetimes, which would smooth peaks and dips, are left out.", "A reflectance is a flat surface's at normal incidence, and the colour is that of its mirror reflection in daylight. They and ε are means over polarisations. The film is free-standing and has that mean ε, and the sunlight is AM1.5G. The sphere is far smaller than the wavelength, and a value for a range is a mean over photon energy.", "r²SCAN misplaces the f levels of La, so the transitions from or to them are unreliable.", "The lowest plasmon is taken as the first energy at which ε₁ rises through zero with an ε₂ under 2, or under 5 if that zero is sharp. The strongest peak of energy loss can lie far higher. Over 8 eV ε₁ often grazes zero, so the plasmon can be many eV wide, and another zero could have counted. Its energy hasn't been tested against measurement."], "values": {"unscreened_plasma_energy_of_free_electrons_eV": 3.76, "least_unscreened_plasma_energy_over_polarisations_eV": 1.45, "polarisation_of_plasmon_and_onset": "across c", "lowest_plasmon_eV": 13.89, "interband_onset_eV": null, "reflectance_percent": {"450 nm": 48, "550 nm": 49, "633 nm": 50, "650 nm": 51}, "permittivity_at_633_nm": {"ε1": 1.3, "ε2": 18}, "interband_ε2": {"0.5 eV": 30, "0.75 eV": 39, "1 eV": 35, "1.25 eV": 27, "1.5 eV": 22, "2 eV": 17, "3 eV": 10, "5 eV": 8.5}, "colour_CIELAB": {"L*": 76, "a*": 1, "b*": 2, "C*": 2}, "sunlight_absorbed_by_an_opaque_piece_percent": 45, "daylight_through_a_10_nm_film_percent": 27, "width_of_hyperbolic_range_eV": 0.0, "absorption_of_a_small_sphere_in_water_um2_per_um3": {"400 to 700 nm": 17, "700 to 1350 nm": 5.7}, "mean_interband_ε2_from_800_to_2500_nm": 31}, "structure": {"cell": {"a": 4.31, "c": 10.292}, "sites": [["La", "2g", 0, 0.5, 0.2551], ["Ru", "1a", 0, 0, 0], ["Pt", "1b", 0.5, 0.5, 0], ["Pt", "2g", 0, 0.5, 0.6276], ["Ge", "1c", 0.5, 0.5, 0.5], ["Ge", "1d", 0, 0, 0.5], ["Ge", "2g", 0, 0.5, 0.8726]], "relaxed_in": "r²SCAN", "starting_structure": "a calculated one from the Alexandria database"}, "ground_state": {"method": "r²SCAN", "program": "dft", "energy_above_hull_meV_per_atom": 0, "magnetic_order": "none"}, "notes_on_the_results": {"notes": ["The free electrons' plasma energy is 3.76 eV (4.5 across c and 1.5 along c). The plasmon is given for light polarised across c, where the crystal conducts best. That polarisation's ε₁ first rises through zero at 0.87 eV, but with an ε₂ of 33 that is too damped to count as a plasmon. The lowest zero that is sharp, or has little loss, is the plasmon at 13.89 eV.", "Up to 8 eV, the mean ε₂ of the transitions between bands has a local peak of 39 at 0.8 eV. For light polarised across c, the ε₂ of the transitions between bands is already over 1 at 0.3 eV, the lowest energy that is looked at, so no onset is given. A clear window, in which it stays under 1 just above the plasmon, is looked for only where the plasmon lies under 5 eV.", "At 633 nm, depending on the polarisation, it reflects 51% across c and 47% along c, a contrast of 4 points.", "The absorption of a small sphere of it in water has no strong, clear peak between 0.5 and 5 eV, but rises to 52 μm² per μm³ by 5 eV. The sphere's plasmon needs ε₁ near −3.5 and a small ε₂.", "From 5.43 eV to 6.74 eV, ε₁ is negative for one polarisation and positive for another, and that is the widest of several such stretches. But to count as hyperbolic it has to be larger in size than ε₂ in both, and no such range is 0.05 eV wide. Within that stretch it comes nearest at 6.21 eV, where ε is 1.8 + 7.6i across c and −1.7 + 7.2i along c."]}, "run_times": {"this_property": ["r²SCAN single point with independent-particle optics (10 atoms, 294 k-points, 147-point k-mesh for the optics, 176 bands, k·p interpolation between the k-points): 2.1 min on 4 vCPUs (AMD EPYC)."]}}